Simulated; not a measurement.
{"title": "Co-reactant's ligand exchange, on β-Si₃N₄(0001) with 6.0 NH₂ and 6.0 NH per nm²: first AlEt₃ monomer binds at N–H and loses Et as C₂H₆; and in this step NH₃ replaces the grafted group's Et with NH₂, releasing C₂H₆, helped by one NH₃ from the gas, which passes the proton on", "sort": "co-reactant's ligand exchange", "process": "Steps of this sort occur in a co-reactant's half-cycle of atomic layer deposition. These molecules and this surface are one of many combinations that were calculated for comparison, and need not be a working process.", "equation": "N–AlEt₂* + NH₃ + NH₃ → N–AlEt(NH₂)* + C₂H₆ + NH₃", "notation": "A star marks what is bound to the surface. The atoms before a grafted atom count the surface's hydrogens that its ligands have taken, and it may be bonded to more. Et is ethyl. Energies from the gas include the helping molecule's own adsorption.", "surface": "β-Si₃N₄(0001) with 6.0 NH₂ and 6.0 NH per nm², carrying the product of N–H* + AlEt₃ → N–AlEt₂* + C₂H₆. Its Al atom is bonded to one N and two NH₂ of the face's own", "molecules": ["AlEt₃, triethylaluminium", "NH₃, ammonia", "C₂H₆, ethane"], "series": [{"series": "on several surfaces: first AlEt₃ monomer binds at X–H and loses Et as C₂H₆; and in this step NH₃ replaces the grafted group's Et with NH₂, releasing C₂H₆, helped by one NH₃ from the gas, which passes the proton on", "what_changes": "the surface", "here": "β-Si₃N₄(0001) with 6.0 NH₂ and 6.0 NH per nm²"}, {"series": "on β-Si₃N₄(0001) with 6.0 NH₂ and 6.0 NH per nm²: first MEt₃ binds at N–H and loses Et as C₂H₆; and in this step NH₃ replaces the grafted group's Et with NH₂, releasing C₂H₆, helped by one NH₃ from the gas, which passes the proton on", "what_changes": "the central atom M", "here": "Al"}, {"series": "on β-Si₃N₄(0001) with 6.0 NH₂ and 6.0 NH per nm²: first AlL₃ binds at N–H and loses L as HL; and in this step NH₃ replaces the grafted group's L with NH₂, releasing HL, helped by one NH₃ from the gas, which passes the proton on", "what_changes": "the ligand L", "here": "Et"}, {"series": "on β-Si₃N₄(0001) with 6.0 NH₂ and 6.0 NH per nm²: first AlEt₃ monomer binds at N–H and loses Et as C₂H₆; and in this step NH₃ replaces the grafted group's Et with NH₂, releasing C₂H₆, with or without a helper, whose own adsorption counts in energies from the gas", "what_changes": "the helping molecule", "here": "one NH₃ from the gas, which passes the proton on"}], "method": {"slab": "The slab was cut from the bulk crystal, with five atomic planes. Its lowest layers are held at the bulk's places, and their cut bonds are capped with H. Its top was annealed with the learned potential PET-MAD-S 1.6, and r²SCAN+rVV10 then chose among several forms. The cell has r²SCAN+rVV10's own lattice constants. The crystal's own narrow channels run straight through the slab, to its held back. For this record DFT relaxed all but the 60 held atoms of the slab's 173 (AlSi₄₅C₄H₅₄N₆₉), in a periodic cell of 13.16 by 13.16 Å at 120° (1.50 nm²) that is 27.5 Å high. Any DFT that went into making the slab beforehand, as for its lattice constants, was done in our DFT code, another plane-wave PAW code.", "dft": "Plane-wave PAW DFT in VASP 6.6.1, with a cutoff of 500 eV, the Γ point alone, Gaussian smearing of 0.01 eV and a dipole correction. Each gas is one molecule in a box, at the same cutoff. The PAW datasets are VASP's Al, C_GW_new, H_GW, N_GW_new and Si, whose projectors are applied in real space on slabs. Structures were converged on r²SCAN+rVV10's own forces, to 0.03 eV/Å unless a doubt says otherwise, by our optimiser, in which a learned potential only chooses the next point. Each energy is then a single point from a fresh start, with its total moment held at a whole number. Where a closed shell on a slab had orbitals that polarise easily, or a narrow gap, a start with opposed moments was tried too, and a triplet if that won, if the gap was narrow or, in r²SCAN+rVV10, if one atom had filled and empty levels close together. A molecule with a small gap was tried at other total moments. Other methods began from r²SCAN+rVV10's moments, and on a slab kept an open shell's total. The lowest state is given, and that search can miss a lower one. The values in HSE06-D3(BJ), rev-vdW-DF2 and RPBE are such single points on r²SCAN+rVV10's structures, and not those methods' own minima or saddles. RPBE has no dispersion term, so can put a state that dispersion binds, as it does a large adsorbed molecule, far too high. Short launches in RPBE start each run, seed its spins, and print the charges of r²SCAN+rVV10's orbitals, which they then hold still. Their energies and forces, of which VASP can warn, aren't used.", "search": "Paths were searched with the potential PET-MAD (PET-MAD-S 1.6, learned from r²SCAN without spin), with D3(BJ) added. From 2 choices of reacting atoms it relaxed 306 poses with the bonds half made, tried to climb from 41 of them to saddles, and drove the bonds from 52 other starts, and found 14 paths, repeats included. A second learned potential made 173 further searches for saddles and relaxed 200 poses of the adsorbed gas. 7 of the lowest paths were then tried in DFT. The record gives one that runs downhill from the gas if there is one, and otherwise the lowest, preferring those without side reactions. Each saddle has a negative curvature in DFT, and was followed down on both sides. A lower path, or another reaction altogether, may exist. Any barrier between the gas and the path's start wasn't searched for in DFT.", "clusters": "A value “on a cluster” is the slab's in HSE06-D3(BJ), plus the named method's less HSE06-D3(BJ)'s on C3H28AlN7Si4, which is cut from each structure around the reacting atoms, with H on its 11 cut bonds. A gas is its own cluster. Those runs are PySCF's, all-electron and scalar-relativistic (X2C), with density fitting and no counterpoise correction. The functionals are in x2c-TZVPPall with added diffuse functions, and the VV10 and rVV10 terms are evaluated on densities that were converged without them. Whatever the cluster leaves out, such as most of a molecule's binding by dispersion, stays the hybrid's. As a test of the cut, the change from r²SCAN+rVV10 to HSE06-D3(BJ) in the barrier differs by 0.00 eV between cluster and slab, or 0% of that value. In six other cases, ωB97M-V's values on a cluster lay a mean 0.07 eV (6%) from its values on the whole slab in our DFT code, mostly binding more, and 0.19 eV (25%) for one adsorption.", "zero_point_terms": "They are harmonic, from the vibrations of 18 atoms at and around the reacting bonds, with all the others held. Each is for r²SCAN+rVV10's own states, and needn't suit a method whose value is between others. None is given for a value whose free molecule isn't wholly among those atoms. DFT's are from central differences of 0.03 Å, which soften the turning of an X–H, so that a free H₂'s or HF's reads up to about 200i cm⁻¹. "}, "known_errors": ["This sort of step missed our check against measurements. Against 4 measured apparent activation energies, of silanes with silica's OH and of water with Al–CH₃, with zero-point terms added, r²SCAN+rVV10 was off by 0.27 eV on average (31% of their mean size), and too low in 2. On the same structures the error was 0.26 eV (30%) in HSE06-D3(BJ), 0.28 eV (33%) in rev-vdW-DF2, 0.48 eV (56%) in RPBE. Of 5 differences over 0.3 eV between those cases, r²SCAN+rVV10 had the right sign in 3, and was off by 0.45 eV (55%) on average. One reference was measured in supercritical CO₂, and one is our slope through two measured rates. No barrier of a metal precursor, or on a nitride, was checked. As a rough test of energies, one molecule's ligand exchanges in r²SCAN+rVV10 released this share of a whole cycle's measured heat, which includes the film's condensation: 72% for Al₂O₃. These checks, and any counts of repeated searches, are from calculations in our DFT code, another code. On our DFT code's structures for 81 cases, VASP's barriers and energies differed from that code's by a mean 0.016 eV in r²SCAN+rVV10 (1.4% of their mean size), by 0.009 eV or less in HSE06-D3(BJ) and RPBE (under 1%), and by 0.031 eV in rev-vdW-DF2 (3%). In the 38 quickest of 64 cases that were repeated whole, r²SCAN+rVV10's values differed by a median 0.013 eV (1%). But three of those searches ended with another path or site, and had values up to fourfold, or 1.5 eV, apart.", "In 97 random steps of this kind, searched with one potential, a second search with twice the tries found a path more than 0.1 eV lower, or one with no barrier, in 16, where barriers averaged 0.9 eV. Three slower ones hadn't ended, and neither search can find a mechanism that wasn't among its routes.", "In our DFT code, a finer k-mesh moved barriers and reaction energies by under 0.01 eV on average (under 1%), and by 0.17 eV at most.", "Energies are electronic ones, extrapolated to no smearing, with no zero-point, thermal or entropy terms and no spin–orbit coupling. They hold for this slab and coverage, and the slab's size wasn't varied for this case."], "doubts": ["Some of these results are doubtful; see the notes after them."], "reacting_bonds": {"site_and_mechanism": "at the grafted Al, with NH₃ passing the proton on", "bonds_to_form": ["H175–N178", "H179–C168", "Al159–N174"], "bonds_to_break": ["N178–H179", "N174–H175", "Al159–C168"]}, "outcome": "One saddle was found on the path.", "values": [{"quantity": "barrier", "definition": "The energy of the saddle less that of the adsorbed complex. The path itself starts 0.11 eV above the latter, and no barrier between those two was calculated.", "eV": {"r²SCAN+rVV10": 1.27, "HSE06-D3(BJ)": 1.36, "rev-vdW-DF2": 1.23, "RPBE": 1.3, "ωB97M-V on a cluster": 1.5}, "agreement": "The slab's 3 methods with dispersion span 0.13 eV, or 10% of r²SCAN+rVV10's value.", "zero_point_term_to_add_eV": {"r²SCAN+rVV10": -0.13}}, {"quantity": "saddle's energy from the gas", "definition": "The energy of the saddle less that of the reactants apart. It's negative where the saddle lies below the gas's level.", "eV": {"r²SCAN+rVV10": -0.03, "HSE06-D3(BJ)": 0.12, "rev-vdW-DF2": 0.01, "RPBE": 0.3, "ωB97M-V on a cluster": 0.32}, "agreement": "The slab's 3 methods with dispersion lie on both sides of zero, and span 0.15 eV.", "zero_point_term_to_add_eV": {"r²SCAN+rVV10": 0.05}}, {"quantity": "reverse barrier", "definition": "The energy of the saddle less that of the path's end.", "eV": {"r²SCAN+rVV10": 1.14, "HSE06-D3(BJ)": 1.2, "rev-vdW-DF2": 1.15, "RPBE": 1.48, "ωB97M-V on a cluster": 1.38}, "agreement": "The slab's 3 methods with dispersion span 0.06 eV, or 5% of r²SCAN+rVV10's value.", "zero_point_term_to_add_eV": {"r²SCAN+rVV10": -0.07}}, {"quantity": "adsorption energy", "definition": "The energy of the adsorbed complex less that of the reactants apart. It's negative where the gas binds. The value includes a change of the surface's own, in which N97–Al159, N144–Al159 and N152–H157 parted. Only places near the reacting sites were searched.", "eV": {"r²SCAN+rVV10": -1.3, "HSE06-D3(BJ)": -1.24, "rev-vdW-DF2": -1.22, "RPBE": -1.0, "ωB97M-V on a cluster": -1.18}, "agreement": "The slab's 3 methods with dispersion agree on the sign, and span 0.08 eV, or 6% of r²SCAN+rVV10's value. RPBE, without dispersion, has the same sign as r²SCAN+rVV10.", "zero_point_term_to_add_eV": {"r²SCAN+rVV10": 0.18}}, {"quantity": "reaction energy", "definition": "The energy of the products apart less that of the reactants apart. It's negative where the step releases energy. The surface after was relaxed from this path's end, and may not be in its lowest form.", "eV": {"r²SCAN+rVV10": -0.58, "HSE06-D3(BJ)": -0.5, "rev-vdW-DF2": -0.64, "RPBE": -1.36, "ωB97M-V on a cluster": -0.53}, "agreement": "The slab's 3 methods with dispersion agree on the sign, and span 0.14 eV, or 24% of r²SCAN+rVV10's value. RPBE, without dispersion, has the same sign as r²SCAN+rVV10."}, {"quantity": "reaction energy to the lowest product found", "definition": "The same equation's energy, to the lowest product of a separate search over sites and conformers, which a learned potential proposed and DFT relaxed. No path to that product was calculated. This case's series take this value. Its route or site, before it relaxed: at the grafted Al, with NH₃ passing the proton on. In it Al159 is bonded to N174, N97, C161, N152 and N144; N174 is bonded to H176, H177 and Al159.", "eV": {"r²SCAN+rVV10": -1.26, "HSE06-D3(BJ)": -1.18, "rev-vdW-DF2": -1.21, "RPBE": -1.45}, "agreement": "The slab's 3 methods with dispersion agree on the sign, and span 0.08 eV, or 6% of r²SCAN+rVV10's value. RPBE, without dispersion, has the same sign as r²SCAN+rVV10."}, {"quantity": "reaction energy before anything leaves", "definition": "The energy of the path's end less that of the reactants apart.", "eV": {"r²SCAN+rVV10": -1.16, "HSE06-D3(BJ)": -1.07, "rev-vdW-DF2": -1.14, "RPBE": -1.19, "ωB97M-V on a cluster": -1.06}, "agreement": "The slab's 3 methods with dispersion agree on the sign, and span 0.09 eV, or 8% of r²SCAN+rVV10's value. RPBE, without dispersion, has the same sign as r²SCAN+rVV10.", "zero_point_term_to_add_eV": {"r²SCAN+rVV10": 0.13}}, {"quantity": "desorption energy of what leaves", "definition": "The energy of the products apart less that of the path's end. It includes the surface's relaxation afterwards, and no barrier to it was searched for.", "eV": {"r²SCAN+rVV10": 0.58, "HSE06-D3(BJ)": 0.57, "rev-vdW-DF2": 0.5, "RPBE": -0.18, "ωB97M-V on a cluster": 0.53}, "agreement": "The slab's 3 methods with dispersion agree on the sign, and span 0.08 eV, or 14% of r²SCAN+rVV10's value. RPBE, without dispersion, has the opposite sign to r²SCAN+rVV10."}], "rate_constants": {"about": "log₁₀ of rates in s⁻¹ over one saddle at one site, by harmonic transition-state theory. Each takes its method's energies, and r²SCAN+rVV10's quantum vibrations of the atoms that the zero-point terms cover, with those under 50 cm⁻¹ raised to that. The spread is that of the methods with dispersion. It isn't the whole error, since tunnelling, other paths, anharmonic motion and the other atoms' entropy are left out. None is given where a barrier is too low for the theory, or from a molecule that the method binds by under 3kT. They haven't been checked against measurements, and aren't rates of growth or etching.", "tables": [{"of": "From the adsorbed complex over the saddle. The molecule can desorb instead, so this doesn't rank gases by how readily they react.", "rates": [{"celsius": 100, "log10_per_second": {"r²SCAN+rVV10": -3.2, "HSE06-D3(BJ)": -4.4, "rev-vdW-DF2": -2.6, "RPBE": -3.5, "ωB97M-V on a cluster": -6.2}, "spread_in_decades": 3.6}, {"celsius": 200, "log10_per_second": {"r²SCAN+rVV10": 0.1, "HSE06-D3(BJ)": -0.9, "rev-vdW-DF2": 0.5, "RPBE": -0.2, "ωB97M-V on a cluster": -2.3}, "spread_in_decades": 2.8}, {"celsius": 300, "log10_per_second": {"r²SCAN+rVV10": 2.2, "HSE06-D3(BJ)": 1.4, "rev-vdW-DF2": 2.6, "RPBE": 2.0, "ωB97M-V on a cluster": 0.2}, "spread_in_decades": 2.4}, {"celsius": 400, "log10_per_second": {"r²SCAN+rVV10": 3.7, "HSE06-D3(BJ)": 3.0, "rev-vdW-DF2": 4.0, "RPBE": 3.5, "ωB97M-V on a cluster": 2.0}, "spread_in_decades": 2.0}]}, {"of": "Backwards from the path's end over the saddle. The molecule can desorb instead, so this doesn't rank gases by how readily they react.", "rates": [{"celsius": 100, "log10_per_second": {"r²SCAN+rVV10": -3.2, "HSE06-D3(BJ)": -4.0, "rev-vdW-DF2": -3.4, "RPBE": null, "ωB97M-V on a cluster": -6.5}, "spread_in_decades": 3.3}, {"celsius": 200, "log10_per_second": {"r²SCAN+rVV10": -0.3, "HSE06-D3(BJ)": -0.9, "rev-vdW-DF2": -0.4, "RPBE": null, "ωB97M-V on a cluster": -2.9}, "spread_in_decades": 2.6}, {"celsius": 300, "log10_per_second": {"r²SCAN+rVV10": 1.6, "HSE06-D3(BJ)": 1.1, "rev-vdW-DF2": 1.5, "RPBE": null, "ωB97M-V on a cluster": -0.5}, "spread_in_decades": 2.1}, {"celsius": 400, "log10_per_second": {"r²SCAN+rVV10": 3.0, "HSE06-D3(BJ)": 2.5, "rev-vdW-DF2": 2.8, "RPBE": null, "ωB97M-V on a cluster": 1.1}, "spread_in_decades": 1.9}]}]}, "notes": ["HSE06-D3(BJ)'s exact exchange is on VASP's coarser grid (PRECFOCK = Fast). "], "states": {"about": "All of these are r²SCAN+rVV10's, unless a key names another method. An atom's number is its place in the cell, and a bonded neighbour is any atom within about 1.3 times the sum of the covalent radii, which at a saddle can be a mere contact. Energies count from the surface before the step, with any arriving gas far away. An imaginary wavenumber is from DFT's curvature along a direction that the optimiser's model gave, so its size is roughly a lower limit. Stiff vibrations are the harmonic ones above 1300 cm⁻¹, of the atoms around the reacting bonds alone. A slab's gap and edges are those of the whole thin slab at its k-points, surface states and underside included, so they aren't the material's own. Where a molecule has no bound empty level, its LUMO is a state of its box. The dipole is the whole cell's, and is positive where its positive end is on top. Bader's charges are from VASP's smooth valence density, in basins that critic2 found, and in tests lay up to 0.23 e from those of our DFT code (about 6% of Si's, and 10% of H's). ", "in_order": [{"state": "the surface before the step", "is": "a minimum", "lengths_Å": {"Al159–C168": 2.01}, "stiff_vibrations_per_cm": [1424, 2950, 3125, 3454], "bonded_neighbours_Å": {"Al159": "N97 1.90, N144 2.21, N152 2.30, C168 2.01, C161 2.02", "C168": "H173 1.09, H172 1.10, C167 1.53, Al159 2.01"}, "bader_charges_e": {"Al159": 2.35, "C168": -0.54}, "gap_eV": {"r²SCAN+rVV10": 3.91, "HSE06-D3(BJ)": 4.4}, "band_edges_from_the_vacuum_eV": {"r²SCAN+rVV10": {"highest_filled": -4.68, "lowest_empty": -0.77}, "HSE06-D3(BJ)": {"highest_filled": -5.27, "lowest_empty": -0.87}}, "dipole_e_Å": 0.38}, {"state": "the first arriving gas", "is": "a molecule of NH₃", "lengths_Å": {"N174–H175": 1.01}, "stiff_vibrations_per_cm": [1663, 1665, 3449, 3570, 3574], "bonded_neighbours_Å": {"N174": "H176 1.01, H175 1.01, H177 1.01", "H175": "N174 1.01"}, "bader_charges_e": {"N174": -1.23, "H175": 0.41}, "homo_lumo_gap_eV": {"r²SCAN+rVV10": 6.21, "HSE06-D3(BJ)": 6.75}}, {"state": "the second arriving gas", "is": "a molecule of NH₃", "lengths_Å": {"N178–H179": 1.01}, "stiff_vibrations_per_cm": [1663, 1665, 3449, 3570, 3574], "bonded_neighbours_Å": {"N178": "H180 1.01, H179 1.01, H181 1.01", "H179": "N178 1.01"}, "bader_charges_e": {"N178": -1.23, "H179": 0.41}, "homo_lumo_gap_eV": {"r²SCAN+rVV10": 6.21, "HSE06-D3(BJ)": 6.75}}, {"state": "the adsorbed complex", "is": "a minimum off the path, the lowest that was found with the gas whole, which may lie at another site", "energy_eV": -1.3, "lengths_Å": {"H175–N178": 2.23, "N178–H179": 1.02, "N174–H175": 1.03, "N174–Al159": 2.01, "H177–Al159": 2.54}, "bonded_neighbours_Å": {"Al159": "N152 1.84, N174 2.01, C168 1.99, C161 1.99", "N174": "H177 1.02, H175 1.03, H176 1.03, Al159 2.01", "H175": "N174 1.03", "H177": "N174 1.02", "N178": "H179 1.02, H180 1.02, H181 1.03", "H179": "N178 1.02"}, "bader_charges_e": {"Al159": 2.34, "N174": -1.45, "H175": 0.49, "H177": 0.44, "N178": -1.33, "H179": 0.41, "sum over the atoms from the gas": -0.02}, "gap_eV": {"r²SCAN+rVV10": 3.72, "HSE06-D3(BJ)": 4.18}, "dipole_e_Å": 0.54, "other_bonds_since_the_reactants": "N97–H157 formed, and N97–Al159, N144–Al159 and N152–H157 parted"}, {"state": "the path's start", "is": "a minimum", "energy_eV": -1.19, "lengths_Å": {"H175–N178": 1.9, "H179–C168": 4.22, "Al159–N174": 1.99, "N178–H179": 1.02, "N174–H175": 1.05, "Al159–C168": 1.98}, "other_bonds_since_the_reactants": "N97–H157 formed, and N97–Al159, N144–Al159 and N152–H157 parted"}, {"state": "the saddle", "is": "a saddle", "energy_eV": -0.03, "lengths_Å": {"H175–N178": 1.04, "H179–C168": 1.45, "Al159–N174": 1.87, "N178–H179": 1.29, "N174–H175": 1.91, "Al159–C168": 2.17}, "angles_deg": {"H179–N178–H175": 96, "N174–H175–N178": 140, "N178–H179–C168": 167, "Al159–C168–H179": 73, "H175–N174–Al159": 95, "C168–Al159–N174": 113}, "imaginary_wavenumber_per_cm": 1057, "bonded_neighbours_Å": {"Al159": "N152 1.83, N174 1.87, C161 1.98, C168 2.17", "C168": "H172 1.10, H173 1.11, C167 1.53, Al159 2.17", "N174": "H177 1.02, H176 1.02, Al159 1.87", "H175": "N178 1.04", "N178": "H180 1.01, H181 1.02, H175 1.04, H179 1.29", "H179": "N178 1.29"}, "bader_charges_e": {"Al159": 2.36, "C168": -0.51, "N174": -1.58, "H175": 0.53, "N178": -1.31, "H179": 0.41}, "gap_eV": {"r²SCAN+rVV10": 3.6, "HSE06-D3(BJ)": 4.04}, "dipole_e_Å": 0.71, "other_bonds_since_the_reactants": "N97–H157 formed, and N97–Al159, N144–Al159 and N152–H157 parted"}, {"state": "the path's end", "is": "a minimum", "energy_eV": -1.16, "lengths_Å": {"H175–N178": 1.02, "H179–C168": 1.09, "Al159–N174": 1.77, "N178–H179": 3.2, "N174–H175": 2.9, "Al159–C168": 3.92}, "bonded_neighbours_Å": {"Al159": "N174 1.77, N152 1.79, C161 1.96", "C168": "H179 1.09, H172 1.09, H173 1.10, C167 1.52", "N174": "H177 1.01, H176 1.02, Al159 1.77", "H175": "N178 1.02", "N178": "H180 1.01, H175 1.02, H181 1.02", "H179": "C168 1.09"}, "bader_charges_e": {"Al159": 2.31, "C168": 0.06, "N174": -1.71, "H175": 0.43, "N178": -1.3, "H179": 0.0}, "gap_eV": {"r²SCAN+rVV10": 3.78, "HSE06-D3(BJ)": 4.35}, "dipole_e_Å": 0.34, "other_bonds_since_the_reactants": "N97–H157 formed, and N97–Al159, N144–Al159 and N152–H157 parted"}, {"state": "the surface after the step", "is": "a minimum", "lengths_Å": {"Al159–N174": 1.77}, "stiff_vibrations_per_cm": [1565, 3439, 3443, 3595], "bonded_neighbours_Å": {"Al159": "N174 1.77, N152 1.79, C161 1.96", "N174": "H177 1.01, H176 1.02, Al159 1.77"}, "bader_charges_e": {"Al159": 2.31, "N174": -1.71}, "gap_eV": {"r²SCAN+rVV10": 3.66, "HSE06-D3(BJ)": 4.19}, "band_edges_from_the_vacuum_eV": {"r²SCAN+rVV10": {"highest_filled": -4.49, "lowest_empty": -0.83}, "HSE06-D3(BJ)": {"highest_filled": -5.07, "lowest_empty": -0.88}}, "dipole_e_Å": 0.55, "other_bonds_since_the_reactants": "N97–H157 formed, and N97–Al159, N144–Al159 and N152–H157 parted"}, {"state": "the first leaving gas", "is": "a molecule of C₂H₆", "lengths_Å": {"H179–C168": 1.09}, "stiff_vibrations_per_cm": [1402, 1495, 1497, 3026, 3092, 3095], "bonded_neighbours_Å": {"C168": "H173 1.09, H172 1.09, H179 1.09, C167 1.52", "H179": "C168 1.09"}, "bader_charges_e": {"C168": 0.1, "H179": -0.01}, "homo_lumo_gap_eV": {"r²SCAN+rVV10": 8.34, "HSE06-D3(BJ)": 8.75}}, {"state": "the second leaving gas", "is": "a molecule of NH₃", "lengths_Å": {"H175–N178": 1.01}, "stiff_vibrations_per_cm": [1662, 1666, 3448, 3569, 3572], "bonded_neighbours_Å": {"H175": "N178 1.01", "N178": "H175 1.01, H180 1.01, H181 1.01"}, "bader_charges_e": {"H175": 0.41, "N178": -1.23}, "homo_lumo_gap_eV": {"r²SCAN+rVV10": 6.21, "HSE06-D3(BJ)": 6.75}}]}, "structures": {"about": "Positions in Å of the reacting groups and the atoms that hold them, with the vacuum along +z. The slab is periodic in its plane, so two bonded atoms may be printed a cell apart. The minima and saddles are r²SCAN+rVV10's.", "the path's start": "N152 6.70 1.43 14.43; Al159 6.75 1.15 16.23; C161 5.92 -0.53 16.91; C167 6.66 2.67 18.77; C168 6.27 2.76 17.28; H169 6.20 1.79 19.24; H170 7.74 2.56 18.89; H171 6.36 3.54 19.36; H172 6.73 3.65 16.84; H173 5.19 2.93 17.21; N174 8.70 0.84 16.49; H175 9.24 1.73 16.55; H176 8.99 0.37 15.63; H177 8.95 0.26 17.28; N178 10.23 3.35 16.53; H179 10.33 3.94 17.35; H180 11.16 3.09 16.23; H181 9.87 3.96 15.78", "the saddle": "N152 6.76 1.38 14.46; Al159 7.01 0.91 16.21; C161 5.71 -0.33 17.05; C167 6.56 2.77 18.74; C168 6.56 2.79 17.21; H169 6.44 1.76 19.12; H170 7.51 3.15 19.14; H171 5.77 3.38 19.18; H172 6.55 3.82 16.83; H173 5.59 2.43 16.84; N174 8.76 0.33 16.52; H175 9.52 2.08 16.62; H176 9.09 -0.19 15.71; H177 8.90 -0.27 17.32; N178 9.23 3.07 16.72; H179 7.96 2.84 16.83; H180 9.64 3.50 17.54; H181 9.48 3.62 15.89", "the path's end": "N152 6.80 1.38 14.48; Al159 7.19 0.82 16.14; C161 5.78 0.80 17.49; C167 5.63 4.56 18.31; C168 6.63 4.56 17.17; H169 5.62 3.61 18.85; H170 5.87 5.35 19.04; H171 4.62 4.74 17.95; H172 6.62 5.51 16.63; H173 6.40 3.77 16.44; N174 8.81 0.25 16.57; H175 10.13 2.83 16.71; H176 9.64 0.23 15.98; H177 9.06 -0.03 17.51; N178 10.61 3.70 16.49; H179 7.66 4.39 17.52; H180 11.55 3.46 16.20; H181 10.14 4.12 15.69"}, "notes_on_the_results": {"doubts": ["By the adsorbed complex, N152–H157 parted too. The equation doesn't show that, and the energies include it."]}, "run_times": ["search for the lowest product with the learned potential PET-MAD and D3(BJ), 2 runs (181 atoms): 442 to 852 s each on 16 vCPUs (AMD EPYC, Intel Xeon).", "first guesses at the step's saddles with the learned potential PET-MAD and D3(BJ), 2 runs (181 atoms): 832 to 908 s each on 16 vCPUs (AMD EPYC).", "relaxations with a learned potential, and not DFT, 3 runs (169 to 181 atoms): 45 to 56 s each on one shared H100.", "checks of the proposed structures with the learned potential PET-MAD and D3(BJ), 3 runs (181 atoms): 66 to 669 s each on 8 vCPUs (AMD EPYC).", "search for the step's paths with the learned potential PET-MAD and D3(BJ) (181 atoms): 27,283 s on 16 vCPUs (AMD EPYC).", "searches for saddles and their ends with a learned potential, and not DFT, 3 runs (181 atoms): 58 to 947 s each on one shared H100.", "single points of a molecule or a capped cluster in HSE06-D3(BJ), ωB97M-V, r²SCAN+rVV10, in a triple-zeta basis, in PySCF, 5 runs (31 to 43 atoms): 266 to 947 s each on 16 vCPUs (AMD EPYC, Intel Xeon).", "single points of a molecule or a capped cluster in HSE06-D3(BJ), ωB97M-V, r²SCAN+rVV10, in a triple-zeta basis, in PySCF, 3 runs (4 to 8 atoms): 7 to 21 s each on 8 vCPUs (Intel Xeon)."]}